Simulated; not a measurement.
{"material": "amorphous Si₅₈Al₂₄Sr₁₁B₇ oxide", "family": "silicate glasses and oxynitrides", "design": {"base": "Si", "second": "Sr", "second_percent": 11, "third": "B", "third_percent": 7, "fourth": "Al", "fourth_percent": 24, "nitrogen": 0}, "nominal_atomic_percent": {"Al": 8.78, "B": 2.56, "O": 63.44, "Si": 21.21, "Sr": 4.02}, "method": "One cell of this glass, which learned potentials quenched from the melt and DFT then relaxed. One cell's values scatter about the glass's. Springs kept the hot anions from pairing. So fast a quench leaves more disorder than a real glass has, and the composition may really crystallise or unmix. VASP then calculated the cells in r²SCAN+rVV10 at one k-point, without spin. A cell counts as relaxed if no force is over 0.15 eV/Å. A learned potential proposes how the ions follow a strain or a field, and directions in which it slides are pinned. That can leave one cell's modulus a fifth too high. The moduli are Voigt's averages, an upper bound. Neighbours are counted within 1.32 times the cation's usual distance to its three nearest anions, and their means are over the cations. The mean bond length averages each kind of bond's median. The formation energy is from the elements' crystals and molecules, whose runs had their own cutoff and k-meshes, with no correction. The electrons' responses are plain r²SCAN's. The spectrum is of independent electrons on a finer mesh, with the empty bands raised by HSE06's shift. Tauc's line is fitted where α is 30,000 to 200,000 per cm, and no gap is given where it ends well below the cells' lowest transitions. The index is at 633 nm, from ε∞ in a finite field, with that spectrum's dispersion.", "check_against_measurements": {"summary": "Against measurements on dense films and bulk glasses of oxides and oxynitrides, this method's mean error, and its root-mean-square error in a change, were: density 1% low and 5% (45 cases); Young's modulus 18% low and 21% (29 cases); index 1% high and 3% (34 cases); dielectric constant κ 3% low and 37% (76 cases); Tauc gap 13% low and 23% (31 cases, and 1 with no value). Over amorphous materials of all sorts, they were 1% high and 2% for 50 bond lengths, and 1% high and 13% for 53 coordination numbers. No formation energy or thermal conductivity was compared.", "properties": {"density": {"bar": "met", "least_change_taken_as_resolved": "12%"}, "Young's modulus": {"bar": "missed, with an error in a change of 21% (23% among films), against a bar of 11% and 64% for predicting no change", "least_change_taken_as_resolved": "26%"}, "refractive index": {"bar": "missed, with an error in a change of 4.1% among films, against a bar of 3.5% and 19% for predicting no change", "least_change_taken_as_resolved": "7%"}, "dielectric constant κ": {"bar": "missed, with an error in a change of 37% (45% among films), against a bar of 15% and 90% for predicting no change", "least_change_taken_as_resolved": "57%"}, "Tauc gap": {"bar": "missed, with an error in a change of 23%, against a bar of 9% and 39% for predicting no change", "least_change_taken_as_resolved": "26%"}, "mean bond length": {"bar": "missed, with an error in a change of 2.7% among films, against a bar of 2% and 22% for predicting no change", "least_change_taken_as_resolved": "4%"}, "mean coordination number": {"bar": "missed, with an error in a change of 13% (15% among films), against a bar of 10% and 69% for predicting no change", "least_change_taken_as_resolved": "17%"}}}, "atoms_in_the_cell": {"Al": 9, "B": 3, "O": 64, "Si": 21, "Sr": 4}, "density_g_per_cm3": 2.696, "youngs_modulus_gpa": 64.625, "mean_coordination": 4.216, "mean_bond_length_angstrom": 1.815, "formation_energy_ev_per_atom": -3.023, "bulk_modulus_gpa": 49.527, "shear_modulus_gpa": 25.194, "failures": [], "structure_from_the_learned_potential": {"cubic_cell_side_angstrom": 11.147, "positions_angstrom": {"Al": [[0.936, 7.628, 7.984], [3.939, 2.253, 5.898], [0.91, 6.099, 11.06], [5.018, 2.983, 0.452], [7.287, 1.514, 5.135], [11.107, 2.949, 4.133], [4.097, 6.26, 6.371], [0.195, 1.758, 10.313], [11.041, 10.662, 4.036]], "B": [[1.677, 8.808, 3.041], [6.219, 9.775, 2.618], [5.787, 10.044, 9.775]], "O": [[3.98, 3.699, 4.741], [10.794, 8.07, 6.932], [11.036, 2.012, 7.207], [5.2, 10.131, 3.474], [6.785, 10.602, 1.704], [1.6, 3.517, 3.979], [0.704, 8.705, 9.29], [7.39, 6.289, 1.682], [7.852, 6.892, 8.67], [3.525, 7.413, 9.658], [10.122, 2.684, 2.783], [5.885, 0.17, 9.573], [3.623, 5.476, 7.841], [3.675, 9.692, 8.448], [4.943, 9.371, 10.662], [8.665, 1.751, 6.146], [2.883, 8.162, 2.937], [6.654, 9.15, 9.041], [6.133, 6.519, 10.205], [4.773, 6.735, 1.759], [10.034, 9.815, 5.152], [7.497, 1.274, 3.453], [6.194, 4.561, 8.334], [2.374, 7.97, 7.02], [9.249, 3.849, 7.751], [2.418, 9.89, 10.732], [7.368, 2.353, 8.81], [8.188, 4.588, 10.001], [6.365, 11.14, 5.645], [7.748, 8.363, 0.055], [1.537, 10.088, 3.53], [8.539, 1.288, 1.052], [3.257, 2.838, 0.873], [0.169, 1.485, 0.88], [6.345, 2.999, 5.237], [5.744, 4.504, 0.655], [4.893, 7.852, 6.751], [4.165, 1.091, 4.59], [10.297, 3.759, 5.385], [9.227, 8.271, 2.125], [2.428, 1.61, 6.633], [4.968, 2.702, 9.87], [3.912, 10.055, 5.886], [1.732, 2.512, 9.911], [4.911, 2.342, 7.377], [5.551, 5.568, 5.66], [5.916, 4.747, 3.205], [5.846, 1.816, 1.396], [9.749, 2.319, 9.842], [3.205, 4.779, 10.298], [0.541, 8.147, 2.639], [0.672, 10.657, 6.815], [0.498, 1.176, 4.757], [10.647, 6.935, 0.403], [11.012, 9.54, 0.5], [2.885, 5.386, 2.782], [0.335, 0.121, 9.709], [6.704, 8.509, 2.682], [9.191, 10.031, 7.638], [10.162, 0.025, 2.685], [2.711, 5.833, 5.328], [0.945, 4.407, 0.336], [1.331, 6.199, 9.168], [2.239, 6.903, 0.734]], "Si": [[5.928, 5.574, 1.801], [7.77, 7.848, 1.635], [4.943, 10.852, 4.902], [3.171, 6.808, 2.028], [10.456, 9.642, 6.715], [10.009, 1.382, 1.854], [0.776, 9.862, 10.345], [2.994, 5.937, 9.199], [7.138, 1.047, 1.929], [7.08, 7.8, 9.853], [0.914, 1.065, 6.394], [2.672, 4.703, 4.22], [8.695, 3.298, 9.154], [5.842, 2.971, 8.552], [7.067, 5.518, 9.282], [2.256, 3.634, 10.983], [3.678, 8.894, 6.991], [10.664, 8.2, 1.383], [3.538, 8.975, 9.952], [5.619, 4.303, 4.707], [9.752, 2.851, 6.571]], "Sr": [[3.423, 0.993, 8.972], [8.452, 0.113, 9.56], [7.401, 8.757, 6.558], [2.507, 1.24, 2.659]]}}, "structure_relaxed_by_dft": {"cubic_cell_side_angstrom": 11.131, "positions_angstrom": {"Al": [[0.927, 7.607, 7.982], [3.936, 2.259, 5.881], [0.905, 6.1, 11.046], [5.007, 2.972, 0.447], [7.272, 1.505, 5.136], [11.087, 2.949, 4.128], [4.094, 6.251, 6.359], [0.194, 1.753, 10.294], [11.027, 10.648, 4.024]], "B": [[1.689, 8.793, 3.046], [6.203, 9.751, 2.615], [5.778, 10.042, 9.756]], "O": [[3.977, 3.698, 4.722], [10.772, 8.053, 6.93], [11.027, 2.015, 7.206], [5.194, 10.104, 3.485], [6.755, 10.581, 1.692], [1.596, 3.511, 3.974], [0.709, 8.68, 9.294], [7.392, 6.277, 1.656], [7.848, 6.882, 8.659], [3.522, 7.401, 9.641], [10.097, 2.677, 2.784], [5.871, 0.183, 9.545], [3.621, 5.46, 7.824], [3.665, 9.68, 8.441], [4.941, 9.36, 10.648], [8.654, 1.751, 6.142], [2.899, 8.151, 2.932], [6.653, 9.147, 9.024], [6.115, 6.533, 10.193], [4.775, 6.717, 1.732], [10.023, 9.807, 5.142], [7.482, 1.247, 3.456], [6.179, 4.562, 8.321], [2.356, 7.96, 7.013], [9.235, 3.855, 7.748], [2.415, 9.883, 10.729], [7.357, 2.354, 8.804], [8.163, 4.584, 10.006], [6.347, 11.128, 5.658], [7.756, 8.364, 0.057], [1.544, 10.081, 3.526], [8.521, 1.284, 1.046], [3.252, 2.833, 0.875], [0.172, 1.481, 0.877], [6.338, 2.992, 5.223], [5.746, 4.488, 0.629], [4.882, 7.847, 6.745], [4.161, 1.096, 4.576], [10.283, 3.762, 5.383], [9.217, 8.26, 2.15], [2.43, 1.611, 6.611], [4.952, 2.693, 9.852], [3.881, 10.047, 5.874], [1.728, 2.509, 9.896], [4.907, 2.339, 7.355], [5.544, 5.565, 5.642], [5.916, 4.735, 3.184], [5.831, 1.811, 1.397], [9.738, 2.322, 9.833], [3.207, 4.771, 10.286], [0.549, 8.127, 2.658], [0.676, 10.641, 6.813], [0.489, 1.178, 4.75], [10.627, 6.927, 0.416], [11.009, 9.527, 0.524], [2.887, 5.378, 2.77], [0.329, 0.116, 9.696], [6.693, 8.485, 2.677], [9.174, 10.018, 7.627], [10.142, 0.019, 2.676], [2.705, 5.83, 5.32], [0.948, 4.41, 0.348], [1.324, 6.182, 9.155], [2.235, 6.909, 0.726]], "Si": [[5.931, 5.557, 1.778], [7.769, 7.836, 1.633], [4.929, 10.835, 4.902], [3.178, 6.8, 2.014], [10.443, 9.628, 6.706], [9.991, 1.379, 1.847], [0.774, 9.845, 10.343], [2.992, 5.925, 9.183], [7.125, 1.037, 1.927], [7.084, 7.802, 9.838], [0.914, 1.064, 6.384], [2.667, 4.7, 4.209], [8.679, 3.301, 9.153], [5.83, 2.968, 8.538], [7.045, 5.516, 9.28], [2.252, 3.632, 10.969], [3.659, 8.885, 6.983], [10.653, 8.187, 1.405], [3.532, 8.961, 9.947], [5.618, 4.299, 4.688], [9.741, 2.854, 6.571]], "Sr": [[3.422, 0.992, 8.948], [8.432, 0.117, 9.529], [7.406, 8.731, 6.537], [2.515, 1.235, 2.647]]}}, "run_times": ["melt and quench on the learned potential PET-MAD-S 1.6 (with VASP's single points, to correct its pressure), 6 runs (96 to 101 atoms): 4,794 to 9,386 s each on 4 vCPUs (AMD EPYC).", "r²SCAN+rVV10 relaxation in VASP, 6 runs (96 to 101 atoms): 223 to 1,555 s each on 16 vCPUs (AMD EPYC, Intel Xeon).", "r²SCAN response to a field in VASP, 4 runs (96 to 101 atoms): 1,153 to 2,056 s each on 16 vCPUs (AMD EPYC).", "r²SCAN+rVV10 force constants in VASP, 4 runs (96 to 101 atoms): 466 to 943 s each on 16 vCPUs (AMD EPYC, Intel Xeon).", "r²SCAN+rVV10 elastic constants in VASP, 6 runs (96 to 101 atoms): 745 to 1,012 s each on 16 vCPUs (AMD EPYC, Intel Xeon).", "HSE06 levels in VASP, 4 runs (96 to 101 atoms): 112 to 169 s each on 16 vCPUs (AMD EPYC, Intel Xeon).", "r²SCAN optical spectrum in VASP, 4 runs (96 to 101 atoms): 430 to 806 s each on 16 vCPUs (AMD EPYC, Intel Xeon)."]}